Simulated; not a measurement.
{"formula": "UB4O8", "space_group": "C2/c", "property": "lattice thermal conductivity", "of": {"temperature_K": 300}, "method": {"name": "the phonons' Boltzmann equation with three-phonon, four-phonon and isotope scattering but none by spins, and wave-like tunnelling between branches, on forces from r²SCAN+U", "program": "The DFT code, phono3py 4.13 and FourPhonon 1.3, with our own scripts for the force constants", "known_error": "In our test of r²SCAN near 300 K on 44 crystals that are bonded in three dimensions, it lay typically 13% above single crystals' measured values and 50% above polycrystals', and one in ten was off by a factor of 2. None of those was a metal or a magnet, or held hydrogen."}, "notes": ["The conductivity is a mean over directions, for the perfect lattice as it is at 0 K, whether or not that survives to this temperature.", "The force constants were fitted to the forces in 70 randomly displaced supercells, with Born charges found by perturbation theory with PBEsol+U, on the crystal as relaxed in that, with a U of 4 eV on uranium.", "The forces are those of the ferromagnetic state that was calculated, at 0 K. Heat that the spins carry is left out, and so is their scattering of phonons. That scattering would lower the lattice's part, above all where the spins are disordered. In our test at 300 K, MnF₂, MnO and MnTe, and NiO and Fe₂O₃ with a U, came out at 0.7 to 1.4 times their measured conductivities, but Cr₂O₃ at 3.4 times.", "The strongest bonds set the cubic forces' share, which says little of a loosely held atom.", "The carriers' medians are weighted by the heat that each mode carries, and that of the free path needn't be the product of the other two. These medians follow whichever modes still carry the heat, so more scattering can raise them.", "Branches are counted from the lowest at each wavevector.", "The phonons' mesh has 210 wavevectors, and a listed mode's share of the heat is that of all its equivalent wavevectors together. The modes nearest Γ also stand for the longer waves that the mesh misses, so their shares, and those of the lowest frequencies, depend on the mesh.", "Tunnelling between branches is in the conductivity, and is left out of the shares of the heat and of the medians.", "The crystal is taken as perfectly ordered, and any mixing of its elements on one kind of site, as in a solid solution, would usually lower the conductivity, and greatly if their masses differ widely.", "The heat capacity and the diffusivity too are the vibrations' alone.", "Wavevectors q are in the reciprocal axes of the conventional cell.", "The vibrations are calculated without spin–orbit coupling, which can shift them with such heavy atoms.", "The remaining notes are on the crystal's structure and ground state.", "The ground state's moments on uranium are the spins alone, without the orbital moments that spin–orbit coupling brings. The real moments on uranium, and their order, may be quite different, or they may vanish.", "In our tests on UO₂, CeO₂ and CeF₃, the gap in r²SCAN+U was about 1 to 3 eV too narrow (against the measured gaps in Chen and Kaltsoyannis, J. Phys. Chem. C 126, 11426, 2022; Lukens et al., Chemical Science, 2023; and Itoh et al., Journal of Luminescence, 2009).", "r²SCAN+U can choose the wrong magnetic order, or give one to a crystal that really has none."], "caution": "The crystal's structure or ground state is in some doubt; see the notes after the results.", "structure": {"cell": {"a": 15.898, "b": 4.222, "c": 7.264, "beta": 114.11}, "sites": [["U", "4e", 0, 0.1632, 0.25], ["B", "8f", 0.1402, 0.3129, 0.9959], ["B", "8f", 0.1951, 0.1963, 0.7047], ["O", "8f", 0.0519, 0.231, 0.9967], ["O", "8f", 0.132, 0.1953, 0.8015], ["O", "8f", 0.1547, 0.3493, 0.5109], ["O", "8f", 0.2164, 0.1455, 0.1691]], "relaxed_in": "r²SCAN+U (U = 1 eV on uranium)", "starting_structure": "a calculated one from the Materials Project"}, "values": {"conductivity_W_per_m_K": 12, "conductivity_by_axis_W_per_m_K": {"a": 12, "b": 12, "c": 12}, "isotopically_pure_conductivity_W_per_m_K": 12, "conductivity_in_100_nm_grains_W_per_m_K": 7.2, "conductivity_by_axis_within_one_100_nm_grain_W_per_m_K": {"a": 6.0, "b": 8.0, "c": 8.0}, "frequency_below_which_heat_is_carried_in_100_nm_grains_cm-1": {"50%": 177, "90%": 494}, "percent_of_heat_by_the_lowest_three_branches_in_100_nm_grains": 36, "lattice_thermal_diffusivity_mm2_per_s": 4.8, "isochoric_heat_capacity_MJ_per_m3_K": 2.54, "heat_carriers": {"median_free_path_nm": 70, "median_speed_km_per_s": 3.2, "median_lifetime_ps": 21, "percent_of_heat_capacity_that_carries_half_the_heat": 0.76}, "frequency_below_which_heat_is_carried_cm-1": {"50%": 69, "90%": 396}, "percent_of_heat_by_frequency_cm-1": {"0 to 100": 61, "100 to 200": 12, "200 to 300": 11, "300 to 400": 6, "400 to 500": 4, "500 to 600": 2, "over 600": 4}, "percent_of_heat_by_branch": {"1": 21, "2": 20, "3": 19, "4": 1, "5": 5, "6": 2, "7 to 78": 32}, "modes_that_carry_the_most_heat": [{"branch": 3, "at": "q = (1/3, 0, 0)", "equivalent_wavevectors": 2, "frequency_cm-1": 60, "speed_km_per_s": 7.2, "lifetime_ps": 88, "percent_of_heat": 9.1}, {"branch": 2, "at": "q = (1/3, 0, −1/5)", "equivalent_wavevectors": 2, "frequency_cm-1": 37, "speed_km_per_s": 3.5, "lifetime_ps": 130, "percent_of_heat": 4.2}, {"branch": 1, "at": "q = (0, 1/7, 0)", "equivalent_wavevectors": 2, "frequency_cm-1": 42, "speed_km_per_s": 3.2, "lifetime_ps": 82, "percent_of_heat": 3.0}, {"branch": 1, "at": "q = (1/3, 0, 0)", "equivalent_wavevectors": 2, "frequency_cm-1": 32, "speed_km_per_s": 4.1, "lifetime_ps": 87, "percent_of_heat": 2.9}, {"branch": 1, "at": "q = (1/3, 0, −1/5)", "equivalent_wavevectors": 2, "frequency_cm-1": 37, "speed_km_per_s": 3.1, "lifetime_ps": 110, "percent_of_heat": 2.8}, {"branch": 2, "at": "q = (1/3, 1/7, 0)", "equivalent_wavevectors": 4, "frequency_cm-1": 57, "speed_km_per_s": 3.1, "lifetime_ps": 53, "percent_of_heat": 2.7}, {"branch": 2, "at": "q = (0, 1/7, 0)", "equivalent_wavevectors": 2, "frequency_cm-1": 48, "speed_km_per_s": 3.9, "lifetime_ps": 37, "percent_of_heat": 2.0}, {"branch": 3, "at": "q = (0, 0, 1/5)", "equivalent_wavevectors": 2, "frequency_cm-1": 62, "speed_km_per_s": 4.2, "lifetime_ps": 42, "percent_of_heat": 2.0}], "heat_capacity_weighted_anharmonic_linewidth_percent_of_frequency": 0.8, "cubic_forces_at_classical_thermal_displacements_percent_of_harmonic": 10, "four_phonon_percent_of_heat_carrying_phonons_scattering": 3, "tunnelling_percent_of_conductivity": 4}, "ground_state": {"method": "r²SCAN+U", "program": "dft", "energy_above_hull_meV_per_atom": 0, "magnetic_order": "ferromagnetic", "kind_of_order_is_decided_in_this_method": false}, "notes_on_the_results": {"notes": ["The conductivity would be 3% higher without four-phonon scattering, and 1% lower in the relaxation-time approximation.", "Our own correction for the longest sound waves, which phono3py's mesh samples poorly, gives 16% of the conductivity.", "The grains' walls are taken to scatter every phonon. The conductivity in grains includes 0.50 W/(m K) of tunnelling, which was calculated again with the walls' scattering added to the modes' widths. The values by axis within one grain include tunnelling.", "Tunnelling isn't calculated again for the mean values without four-phonon scattering and with one isotope of each element, but is held at 0.49 W/(m K).", "By the fitted force constants, the lowest optical mode at Γ is 89 cm⁻¹, moving the atoms mostly along b, with 98% of its kinetic energy on U; and the lowest mode of the waves that double the cell, at q = (1, 0, 1/2), is 70 cm⁻¹, moving the atoms mostly along b, with 87% of its kinetic energy on U and 10% on O. A mode can be low because its atoms are heavy, so these shares needn't show which atom is held most loosely.", "A separate calculation of its harmonic spectrum, by frozen waves, found no imaginary mode at its own wavevectors.", "The remaining notes are on the crystal's structure and ground state.", "The magnetic order is undecided, since the lowest states are too close to rank with confidence.", "The gap depends on the order: in r²SCAN+U and on the same k-points, another state, with opposed spins and no net moment, has a gap that is 0.46 eV wider."]}, "run_times": {"this_property": ["Drawing of randomly displaced supercells: 3 s on 4 vCPUs (AMD EPYC).", "r²SCAN+U single point, 73 runs (spin-polarised): from 1.9 min (78 atoms, 8 k-points) to 18 min (130 atoms, 18 k-points) on 16 vCPUs, summing to 6.3 h.", "r²SCAN+U single point (130 atoms, 8 k-points, spin-polarised): 13 min on 32 vCPUs (AMD EPYC).", "r²SCAN+U single point, with its SCF unconverged (130 atoms, 8 k-points, spin-polarised): 18 min on 16 vCPUs (AMD EPYC).", "PBEsol+U single point, 2 runs (26 atoms, 48 k-points, spin-polarised): 53 s to 3.6 min each on 4 vCPUs (AMD EPYC).", "PBEsol+U search for the lowest filling of the orbitals (26 atoms, 12 k-points, spin-polarised, light settings): 2.9 min on 4 vCPUs (AMD EPYC).", "PBEsol+U relaxation, 3 runs (26 atoms, spin-polarised): from 3.0 min (48 k-points, 8 steps) to 4.9 min (200 k-points, 2 steps) on 16 vCPUs (AMD EPYC), summing to 12 min.", "PBEsol+U single point with band energies, 2 runs (26 atoms, 200 k-points, spin-polarised): 54 s (bands at 20 k-points) and 78 s (bands at 92 k-points) on 16 vCPUs (AMD EPYC).", "PBEsol+U DFPT permittivity and Born charges with their ground state (26 atoms, 64 k-points, spin-polarised): 9.6 min on 16 vCPUs (AMD EPYC).", "phono3py and FourPhonon, phonon Boltzmann transport with three-phonon scattering and randomly sampled four-phonon processes, after a fit of force constants to given forces (26 atoms, 210 three-phonon q-points): 8.6 min on 16 vCPUs (AMD EPYC).", "Together these used 122 vCPU-hours."]}}